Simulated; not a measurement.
{"step": "CoCp2* → Co(cyclo[CCHCHCHCH])(Cp)* + H*", "covered_by": "N(CH3)2*, 4 in the cell, or 2.6 a nm²", "abbreviations": {"Cp": "cyclopentadienyl, C5H5"}, "face": "CoSi(100)", "about": "Part of a network of reactions for the thermal atomic layer deposition of CoSi on itself. The slab was cut from the crystal at rev-vdW-DF2's lattice (a = 4.419 Å), and is 7.5 Å thick, with its lowest 50% of atoms held and Co and Si outermost. In rev-vdW-DF2 it had the lowest surface energy, by only 1 to 3%, of 29 endings of 6 low-index faces that aren't polar, each in its smallest cell, at chemical potentials midway between those of the film's equilibria with its two neighbouring solids. In rev-vdW-DF2's tests of this slab with Cl, CO and an adatom, a finer k-mesh than the energies' moved an energy of adsorption by up to 0.008 eV (0.5%), a wider cell (where the site was the same) by 0.005 eV (0.3%), and more held layers by 0.01 eV (0.7%), where the percentages are of those energies' mean size. The clean slab has no moment in rev-vdW-DF2, but r²SCAN+rVV10 has a magnetic state that is 20 meV an atom lower, which isn't used.", "method": "Plane-wave PAW DFT in our DFT code. rev-vdW-DF2 made the structures and vibrations, from starts that learned potentials proposed, and r²SCAN+rVV10, optB88-vdW and RPBE are single points on those structures. optB88-vdW is close kin to rev-vdW-DF2, so their agreement shows little. RPBE has no dispersion, so it binds large fragments too weakly, to the slab and to each other. A star marks what is adsorbed. Energies are electronic, with no zero-point energy unless they say so. PET-MAD ran with D3 dispersion. The slab is Co64Si64, with its lowest 64 atoms held, in a cell of 1.56 nm² by 27.5 Å, with a dipole correction. Its k-mesh is 2×2 shifted for structures and 2×2 shifted for energies, which are extrapolated from a Gaussian smearing of 0.2 eV. Each energy had a search for lower electronic states. rev-vdW-DF2's also tested for a magnet, and the other methods have spin only where it found one. In a bond or a structure the slab's atoms are marked (s) and the layer's (l), and z is from the slab's highest atom under the layer alone. Atoms count as bonded within 1.22 times the sum of their covalent radii plus 0.1 Å, and hollows of different stacking aren't told apart. Wavenumbers are with the slab held still, so by the reduced mass the stretch of a bond to one of its atoms is too low, by up to about half where that atom is much the lighter. The layer is held still too, so the stretch of a heavy atom's bond to one of its light atoms can be several times too low. The layer's copies are spectators, and whatever the equation names is added to them. Every structure has that same count, which stay whole on the slab but are arranged anew, and its energy is taken against the layer alone, as its own search arranged it, which needn't be the lowest way. What is added can squeeze the spectators into the rest of a small cell, which can cost more than on a wide face at this coverage. Only a metal atom that is added, bare or in a complex, may bond to spectators, and not if one of its ligands is their like. Any other bond to one counts as another species, and so as another step. Whether such a layer would form, or last at a process's temperature, isn't tested here. Each reactant and product is at its lowest found, in a cell of its own with the whole layer. But CoCp2* was sought by landing the free molecule, so a lower form may lie behind a barrier. A path may pass through such a form, and the values still count from the given one.", "the_layer_alone_in_rev-vdW-DF2": {"copies_by_their_bonds": {"N to 1 Co and 1 Si": 4}}, "search": "The learned potential PET-MAD began 18 scans and 40 guesses with the bonds half made, tried tops in 64 further arrangements of the spectators, and refined the lowest. DFT tried 3 of its lowest paths, and a lower one may exist. Moves between sites, of the spectators too, are taken to be faster than the step.", "known_errors": ["Against 15 barriers of small molecules on Ru, Rh, Ir and NiAl, derived from measurements (three are those of functionals that match molecular beams, one of them RPBE), the mean absolute error was 0.41 eV (46% of the mean size) in rev-vdW-DF2, 0.50 (55%) in r²SCAN+rVV10, 0.35 (39%) in optB88-vdW and 0.16 (18%) in RPBE. On average rev-vdW-DF2 put the 7 from the gas 0.56 eV (77%) too low, the 5 splittings on the surface 0.29 eV (31%) too low and the 3 recombinations 0.28 eV (22%) too high. In rev-vdW-DF2, 29 differences between them of over 0.2 eV (0.87 on average) were 58% off, and 86% had the right sign. So rev-vdW-DF2 missed our pass mark (0.2 eV and 25%, with differences under 50% off and 85% right in sign). RPBE met it. Trends between faces are barely tested. No measured case had a halogen, a precursor or a large ligand, or was on Mo or a silicide.", "In all 26 whole reactions that were checked against tabulated enthalpies (of metal halides, carbonyls and RuO₄), all four methods put the way from the gaseous precursor to the film too far uphill, by a mean 1.6 to 1.9 eV a molecule (47% to 57% of the mean size). Their spread doesn't show this error, and how it's shared among the steps is unknown.", "That check is of clean faces. Among spectators only two values were checked, water's binding among O on Ru and CO's barrier to burning among O on Rh (with 0.44 of a layer, against the measured 0.5), and the mean absolute error was 0.18 eV (20% of the mean size) in rev-vdW-DF2, 0.33 (37%) in r²SCAN+rVV10, 0.18 (21%) in optB88-vdW and 0.27 (30%) in RPBE. These are too few for a pass.", "A lower arrangement may exist. A fragment that is no step's reactant has seldom had such a start.", "Of 161 random states and tops on covered faces, a search twice as long from another seed found one lower by over 0.1 eV for 29 (18%), by 1.12 eV at most, and only a higher one for 25. It found one for 1 of the 2 that had none.", "In 14 random cases with no spin in the narrower cells, VASP's r²SCAN+rVV10 gave the saddles' heights over their two ends within 0.008 eV of this program's on average (1.0% of their mean size), and 0.04 eV at worst."], "outcome": "The top is a saddle that was converged on DFT's forces, with a negative curvature along its mode. DFT relaxations from its two sides gave the structures before and after it. Those could stop at 0.05 eV/Å, so either may be a shelf and no true minimum.", "top_above_the_reactants_eV": {"covered": {"rev-vdW-DF2": 0.33, "r²SCAN+rVV10": 0.24, "optB88-vdW": 0.39, "RPBE": 0.55, "range": "0.31 eV, 82% of their mean size (0.15 eV without RPBE)"}, "clean": {"rev-vdW-DF2": 0.2, "r²SCAN+rVV10": 0.09, "optB88-vdW": 0.24, "RPBE": 0.39}}, "top_above_the_free_molecule_eV": {"covered": {"rev-vdW-DF2": -0.67, "r²SCAN+rVV10": -0.72, "optB88-vdW": -0.7, "RPBE": 1.15, "range": "1.87 eV, 231% of their mean size (0.05 eV without RPBE)", "signs": "differ, but only by RPBE's"}, "clean": {"rev-vdW-DF2": -1.21, "r²SCAN+rVV10": -1.25, "optB88-vdW": -1.16, "RPBE": 0.11}}, "rise_of_the_top_from_the_clean_face_eV": {"rev-vdW-DF2": 0.53, "r²SCAN+rVV10": 0.53, "optB88-vdW": 0.46, "RPBE": 1.04, "range": "0.58 eV, 91% of their mean size (0.07 eV without RPBE)", "signs": "agree"}, "rates": {"about": "By transition-state theory, at kT/h over the highest in free energy of the top and the two sides, with no tunnelling, diffusion or count of equivalent paths. Where two fragments meet, a constant is per site, and is to be multiplied by both coverages. The adsorbate's atoms vibrate harmonically on a rigid slab, with imaginary modes and those under 50 cm⁻¹ raised to that, which understates the entropy of what is loosely bound. They leave out the layer's own vibrations and the entropy of its arrangements. The products apart have no energy here, so no rise to them is counted.", "°C": [200, 300, 400], "forward": {"rev-vdW-DF2_zero_point_change_to_the_top_eV": -0.12, "rev-vdW-DF2_prefactor_over_the_top_at_300_°C_per_s": "2.3e+12", "log10_rate_constant_per_s": {"rev-vdW-DF2": [10.0, 10.5, 10.8], "r²SCAN+rVV10": [11.0, 11.3, 11.5], "optB88-vdW": [9.5, 10.0, 10.4], "RPBE": [7.7, 8.5, 9.1], "range": [3.3, 2.8, 2.4], "range_without_RPBE": [1.5, 1.3, 1.1]}}, "from_the_gas": {"about": "Of an ideal gas that is trapped at every collision, and then either leaves or takes this step, on 15 sites a nm². It assumes a free way to where the path begins, which may be a ready hole in the layer, so the real chance may be orders of magnitude lower.", "collisions_per_site_and_s_at_10_Pa": [5900.0, 5300.0, 4900.0], "log10_chance_per_collision_if_the_way_in_is_free": {"rev-vdW-DF2": [0.0, -0.1, -0.5], "r²SCAN+rVV10": [0.0, 0.0, -0.3], "optB88-vdW": [0.0, -0.1, -0.4], "RPBE": [-17.7, -15.6, -14.0], "range": [17.7, 15.6, 13.7], "range_without_RPBE": [0.0, 0.1, 0.2]}}}, "in_rev-vdW-DF2": {"apart": {"CoCp2*": "C to 1 Co (×2)"}, "along_the_path": {"before": {"eV_against_the_top_on_the_structures_mesh": -0.1, "parting_C18–H19_Å": 1.2, "bonded": "C to 1 Co; H to 1 Co"}, "top": {"eV_against_the_top_on_the_structures_mesh": 0.0, "parting_C18–H19_Å": 1.53, "bonded": "C to 1 Co; H to 1 Co"}, "after": {"eV_against_the_top_on_the_structures_mesh": -0.29, "parting_C18–H19_Å": 2.21, "bonded": "C to 1 Co; H to 1 Co and 1 Si"}}, "at_the_top": {"bonds_to_the_slab_Å": {"C18–Co(s)": [1.92], "H19–Co(s)": [1.49]}, "own_bonds_Å": {"Co1–C2": 2.05, "Co1–C4": 2.04, "C2–C4": 1.43, "Co1–C6": 2.07, "C4–C6": 1.43, "Co1–C8": 2.07, "C6–C8": 1.42, "Co1–C10": 2.05, "C2–C10": 1.43, "C8–C10": 1.44, "Co1–C12": 2.02, "Co1–C14": 2.02, "C12–C14": 1.43, "Co1–C16": 2.04, "C14–C16": 1.43, "Co1–C18": 2.19, "C16–C18": 1.45, "Co1–C20": 2.05, "C12–C20": 1.43, "C18–C20": 1.45}, "bader_charge_e": 0.12, "bader_charges_e": {"Co1": 0.7, "C2": -0.1, "C4": -0.11, "C6": -0.1, "C8": -0.1, "C10": -0.11, "C12": -0.11, "C14": -0.1, "C16": -0.11, "C18": -0.16, "C20": -0.11}, "work_function_eV": {"the_layer_alone": 3.68, "with_it": 2.87}, "wavenumbers_cm-1": "670i 32 38 52 57 83 158 163 222 226 302 358 367 400 420 472 480 533 542 567 574 800 804 807 811 820 821 828 838 854 876 886 893 909 987 994 996 1008 1035 1039 1039 1099 1108 1154 1240 1258 1317 1332 1334 1365 1382 1397 1407 1967 3069 3101 3106 3106 3117 3129 3130 3136 3147", "to_the_nearest_spectators_Å": ["H5–H(l) 2.64", "H21–H(l) 2.85", "C20–H(l) 2.89"], "structure_Å": "Co1 0.00 0.00 3.67; C2 -1.06 -0.49 5.36; H3 -0.68 -0.40 6.37; C4 -0.90 -1.63 4.50; H5 -0.39 -2.56 4.75; C6 -1.53 -1.34 3.24; H7 -1.57 -1.98 2.36; C8 -2.04 -0.01 3.31; H9 -2.52 0.52 2.49; C10 -1.74 0.52 4.61; H11 -1.98 1.52 4.96; C12 1.96 0.24 4.09; H13 2.43 -0.07 5.02; C14 1.33 1.51 3.84; H15 1.24 2.33 4.55; C16 0.81 1.48 2.51; H17 0.24 2.27 2.03; C18 1.20 0.25 1.85; H19 0.22 -0.72 1.18; C20 1.82 -0.54 2.90; H21 2.17 -1.56 2.77; Co(s) 0.91 -0.15 -0.01; H(l) -0.85 -4.47 2.98; H(l) 2.95 -4.30 2.93; H(l) 4.69 -0.26 3.09"}}, "notes": ["In RPBE the reactant lies above the free molecule at this structure, so barriers and rates from that state mean little there."], "doubts": ["The barrier to getting through the layer from the gas has no estimate here, and may be what limits this step.", "Some of these results are doubtful; see the notes after them."], "notes_on_the_results": {"doubts": ["CoCp2* has a moment, but r²SCAN+rVV10 would make the whole slab a magnet. So that method ran without spin, and its energy includes rev-vdW-DF2's change with spin, of -0.02 eV.", "CoCp2* on the clean face has a moment, but r²SCAN+rVV10 would make the whole slab a magnet. So that method ran without spin, and its energy includes rev-vdW-DF2's change with spin, of -0.00 eV."]}, "run_times": ["a search for a fragment's layers with the learned potential PET-MAD (218 atoms): 4,322 s on 16 vCPUs (AMD EPYC).", "anneals by molecular dynamics, and relaxations with a learned potential, and not DFT (164 atoms): 59 s on one shared H100.", "relaxations with a learned potential, and not DFT (164 atoms): 1 s on one shared H100.", "rev-vdW-DF2 relaxation of a slab in our DFT code, 4 runs (164 atoms): 173 to 251 s each on 16 vCPUs (Intel Xeon).", "rev-vdW-DF2 single point on a slab in our DFT code, with a search for lower electronic states, 4 runs (164 to 185 atoms): 137 to 1,875 s each on 16 vCPUs (AMD EPYC, Intel Xeon).", "a search for a fragment's poses with the learned potential PET-MAD (149 atoms): 1,443 s on 16 vCPUs (AMD EPYC).", "a search for a step's saddles with the learned potential PET-MAD, 2 runs (149 to 185 atoms): 1,020 to 4,331 s each on 16 vCPUs (AMD EPYC, Intel Xeon).", "a search for a fragment's poses among spectators with the learned potential PET-MAD (185 atoms): 621 s on 16 vCPUs (AMD EPYC).", "rev-vdW-DF2 search for a saddle and its ends in our DFT code, with the learned potential PET-MAD choosing the steps (185 atoms): 2,472 s on 16 vCPUs (Intel Xeon).", "r²SCAN+rVV10 single point on a slab in our DFT code, with a search for lower electronic states, 2 runs (164 to 185 atoms): 247 to 381 s each on 16 vCPUs (AMD EPYC, Intel Xeon).", "optB88-vdW single point on a slab in our DFT code, with a search for lower electronic states, 2 runs (164 to 185 atoms): 64 to 182 s each on 16 vCPUs (AMD EPYC, Intel Xeon).", "RPBE single point on a slab in our DFT code, with a search for lower electronic states, 2 runs (164 to 185 atoms): 53 to 111 s each on 16 vCPUs (AMD EPYC, Intel Xeon).", "rev-vdW-DF2 force constants of an adsorbate by finite differences in our DFT code, 4 runs (185 atoms): 1,116 to 2,265 s each on 16 vCPUs (AMD EPYC, Intel Xeon)."]}